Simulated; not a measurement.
{"formula": "AuF2", "space_group": "Cmce", "property": "refractive index and optical absorption", "method": {"name": "r²SCAN+rVV10 by independent particles, moved to HSE06's gap, without excitons, local fields, phonons or spin–orbit coupling", "program": "dft", "known_error": "We have no test on magnets, and in our tests on 54 other crystals with direct gaps over 1.2 eV, it missed the refractive index measured below the gap by 3% on average."}, "notes": ["Spin–orbit coupling, which is left out, narrows the band gap by an estimated 0.12 eV, and may move the onsets by as much.", "The onsets share the error of HSE06's gap. We have no test on such magnets, and in our tests on 44 magnetic insulators of 3d metals HSE06 missed the measured gap by 0.7 eV on average.", "Coordinates of k are in the reciprocal axes of the conventional cell.", "The remaining notes are on the crystal's structure and ground state.", "Without a U, the gap in r²SCAN+rVV10 of a compound with moments on an open d shell can be several times too narrow.", "With spin–orbit coupling a gap in r²SCAN+rVV10 is usually too narrow, so it needn't be nearer the real one than the gap without.", "r²SCAN+rVV10 can choose the wrong magnetic order, or give one to a crystal that really has none."], "caution": "Some of these results are doubtful; see the notes after them.", "structure": {"cell": {"a": 5.908, "b": 5.922, "c": 5.088}, "sites": [["Au", "4a", 0, 0, 0], ["F", "8e", 0.25, 0.1309, 0.25]], "relaxed_in": "r²SCAN+rVV10", "starting_structure": "a calculated one from the Alexandria database"}, "values": {"refractive_index_at_long_wavelengths": 2.32, "electronic_permittivity": 5.37, "refractive_index_at_589_nm": 2.9, "refractive_index_at_589_nm_by_polarisation": {"along a": 3.49, "along b": 1.79, "along c": 3.12}, "birefringence_at_long_wavelengths": 0.918, "birefringence_at_589_nm": 1.697, "abbe_number": null, "onset_of_direct_absorption_at_1_per_μm_eV": 2.5, "onset_above_band_gap_eV": 0.28, "onset_of_direct_absorption_at_10_per_μm_eV": 2.51, "direct_absorption_at_589_nm_per_μm": 0, "efficiency_of_an_ideal_solar_cell_0.5_μm_thick_by_direct_absorption_percent": 11.0}, "ground_state": {"method": "r²SCAN+rVV10", "program": "dft", "energy_above_hull_meV_per_atom": 71, "magnetic_order": "antiferromagnetic"}, "notes_on_the_results": {"notes": ["Every transition is moved up by 1.51 eV, which makes the least direct gap 2.50 eV, as in HSE06. The band gap in HSE06 is 2.22 eV, and without phonons nothing is absorbed between the two.", "The transition across r²SCAN+rVV10's least direct gap, at the zone-boundary point k = (0.5, 0.5, 0.5), is forbidden or nearly so: its Kane energy 2|p|²/m is under 0.01 eV. No transition at that point up to 3.0 eV higher has a mean Kane energy of 1 eV. But absorption is strong just above that gap, so the transition across the least direct gap doesn't describe the edge.", "The polarisations' onsets lie close together: their spread, from where one reaches 1 per μm to where all do, is 0.02 eV.", "Up to 9 eV, the mean ε₂, smoothed by 0.1 eV, has peaks of 19 at 2.7 eV, 4.5 at 4.6 eV and 2.4 at 7.8 eV.", "The mean index rises by 2.0672 from 656 to 486 nm, for an Abbe number of 0.9, which doesn't count, since the crystal absorbs at or near those wavelengths.", "Sunlight (AM1.5G) offers 10.3 mA/cm² above the band gap of 2.22 eV, of which a film 500 nm thick on a mirror, with no reflection at its front, absorbs 6.3 by direct transitions. With only the radiative loss of a perfect absorber with that gap, a film's efficiency would be 11.0%. That is as uncertain as the absorption near the edge.", "The shift exceeds the gap that it corrects, so the strength of the absorption near the edge is uncertain. Where that absorption is strong, the index is uncertain too, even at long wavelengths. In a magnet one shift for all transitions is crude, and those within an ion's own shell, which colour many such crystals, are missing. Local fields would lower the index and the absorption most for light polarised perpendicular to its layers. In our tests on four layered semiconductors, that index less the one within the layers was 0.2 to 0.6 too high, so a large birefringence may be half the real one, and a small one many times too small or of the wrong sign. If p, d or f levels of Au form a band edge, spin–orbit coupling mixes them, which can brighten a weak or forbidden transition, though not one that parity forbids.", "The remaining notes are on the crystal's structure and ground state.", "The crystal's relaxation began in space group Pbca with 12 atoms in the primitive cell, and ended within 0.03 Å of the higher symmetry of space group Cmce."]}, "run_times": {"this_property": ["HSE06 single point with band energies (6 atoms, 72 k-points, bands at 4 k-points, spin-polarised): 14 s on 16 vCPUs (AMD EPYC).", "r²SCAN+rVV10 single point with independent-particle optics (6 atoms, 500 k-points, 53 bands, k·p interpolation between the k-points, spin-polarised): 21 s on 16 vCPUs (Intel Xeon).", "r²SCAN+rVV10 single point with independent-particle optics (6 atoms, 500 k-points, 1 k-point for the optics, 9 empty bands, spin-polarised): 14 s on 16 vCPUs (AMD EPYC).", "Together these used 13 vCPU-minutes."]}}